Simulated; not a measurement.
{"formula": "LiCuSn2Cl6", "space_group": "R3", "property": "relaxed structure and formation energy", "method": {"name": "r²SCAN+rVV10", "program": "dft"}, "notes": ["The values with spin–orbit coupling rest on a further run, with no atom moved. All the others leave it out.", "The hull is built from a list of measured and predicted phases of these elements, in the same method. Most of those were relaxed by a learned potential and then loosely by DFT, which in a few left the potential's cell as it was.", "In our tests the cohesive energies of 22 transition metals missed by 0.4 eV per atom on average, and a compound carries its elements' errors in proportion.", "A label such as Sn1 counts that element's sites, in the structure's order.", "The formation energy is relative to bcc Li, fcc Cu, grey Sn and Cl₂ molecules.", "Our list of phases has no other structure of this formula, so none was compared.", "r²SCAN binds monovalent Cu in halides too weakly against divalent Cu and the metal, by 0.3 to 0.5 eV for each Cu atom in our tests against measurement. So it makes the real CuCl, CuBr and CuI unstable, and halides with less Cu too stable.", "r²SCAN+rVV10 puts Cu's and Ag's filled d levels too high, so such a compound's gap is typically 1 to 2 eV too narrow, and can close.", "With spin–orbit coupling a gap in r²SCAN+rVV10 is usually too narrow, so it needn't be nearer the real one than the gap without."], "structure": {"cell": {"a": 6.948, "c": 17.495}, "sites": [["Li", "3a", 0, 0, 0], ["Cu", "3a", 0, 0, 0.4499], ["Sn", "3a", 0, 0, 0.2073], ["Sn", "3a", 0, 0, 0.6907], ["Cl", "9b", 0.0056, 0.5906, 0.2652], ["Cl", "9b", 0.0213, 0.4226, 0.7679]], "relaxed_in": "r²SCAN+rVV10", "before_relaxation": {"source": "a calculated one from the Alexandria database", "space_group": "R3", "cell": {"a": 6.972, "c": 19.403}, "sites": [["Li", "3a", 0, 0, 0], ["Cu", "3a", 0, 0, 0.4436], ["Sn", "3a", 0, 0, 0.1977], ["Sn", "3a", 0, 0, 0.6854], ["Cl", "9b", 0.0005, 0.618, 0.273], ["Cl", "9b", 0.0165, 0.4006, 0.7693]]}}, "values": {"formation_energy_eV_per_atom": -1.238, "energy_above_hull_meV_per_atom": 53, "cohesive_energy_eV_per_atom": 3.29, "band_gap_eV": 2.31, "gap_is_direct": true, "least_direct_gap_eV": 2.31, "density_g_per_cm3": 3.55, "volume_Å3_per_atom": 24.38, "magnetic_order": "none", "formation_energy_with_spin_orbit_eV_per_atom": -1.231, "band_gap_with_spin_orbit_eV": 2.2, "least_direct_gap_with_spin_orbit_eV": 2.2, "dimensions_of_bonding": 3, "is_polar": true, "nearest_neighbours_Å": {"Cu–Cl": 2.24, "Li–Cl": 2.44, "Sn–Cl": 2.62}, "neighbours": {"Li": "6 Cl (3 at 2.44 and 3 at 2.65 Å) [LiCl₆ octahedron, angles 80 to 98°]", "Cu": "3 Cl at 2.24 Å [CuCl₃ trigonal plane]", "Sn1": "6 Cl (3 at 2.71 and 3 at 3.04 Å)", "Sn2": "6 Cl (3 at 2.62 and 3 at 3.17 Å) [SnCl₃ trigonal pyramid]", "Cl1": "1 Li at 2.44 Å and 2 Sn at 2.62 and 3.04 Å", "Cl2": "1 Cu at 2.24 Å, 1 Li at 2.65 Å and 2 Sn at 2.71 and 3.17 Å"}, "shortest_distances_of_other_pairs_Å": {"Li–Sn": 3.63}, "lowest_mixture_of_other_formulas": [{"formula": "SnCl2", "space_group": "Pnma", "share_of_atoms": 0.45, "formation_energy_eV_per_atom": -1.218, "structure_is_from": "the Materials Project"}, {"formula": "Li2SnCl6", "space_group": "P-31m", "share_of_atoms": 0.45, "formation_energy_eV_per_atom": -1.649, "structure_is_from": "our own calculations"}, {"formula": "Cu", "share_of_atoms": 0.1}], "energy_above_that_mixture_meV_per_atom": 53}, "notes_on_the_results": {"notes": ["DFT reaches this structure both by itself and after a learned potential has taken the relaxation's first steps. No distortion of lower symmetry was looked for, except any that an order of spins or orbitals brings, so the crystal may be unstable against one.", "Through its 6 Cl, Li shares a face with 1 Sn, edges with 3 Sn, and corners with 3 Cu and 3 Sn. Through its 3 Cl, Cu shares corners with 3 Li and 6 Sn. Through its 6 Cl, Sn1 shares a face with 1 Li, and corners with 3 Li, 3 Cu and 6 Sn (Sn–Cl–Sn 116 to 122°). Through its 6 Cl, Sn2 shares edges with 3 Li, and corners with 3 Cu and 6 Sn (Sn–Cl–Sn 116 to 122°).", "No moments survive from a start with parallel spins.", "The band gap is direct, at the zone-boundary point k = (0, 0, 1.5). The valence bands are as high at a point near k = (0, 0, 1), to within 0.01 eV. Here k is in the reciprocal axes of the conventional cell."], "on_the_method": {"known_error": "On compounds with a large volume per atom in our tests, it missed measured formation enthalpies by 0.06 eV per atom and volumes by 1.7% on average. Its competing phases and elements may have used any of our builds. Put on one zero, their energies agreed within 0.13 meV per atom in nine of ten, but about one magnetic run in fifty ended in another state."}}, "run_times": {"relaxation_and_ground_state": ["The learned potential PET-MAD, first guess at the structure, which DFT may not use (10 atoms): 14 s on 4 vCPUs (AMD EPYC).", "r²SCAN+rVV10 single point, 3 runs (10 atoms): from 10 s (3×3×3 k-mesh) to 28 s (50 k-points, spin-polarised) on 4 vCPUs (Intel Xeon), summing to 59 s.", "r²SCAN+rVV10 relaxation, 2 runs (10 atoms): 4 s (162 k-points, 2 steps) and 13 s (50 k-points, 10 steps) on 16 vCPUs.", "r²SCAN+rVV10 relaxation, 2 runs (10 atoms): 11 s (3×3×3 k-mesh, 2 steps) and 26 s (25 k-points, 7 steps) on 4 vCPUs (Intel Xeon).", "r²SCAN+rVV10 single point with band energies, 2 runs (10 atoms, 50 k-points): 16 s (bands at 10 k-points) and 29 s (bands at 41 k-points) on 4 vCPUs (Intel Xeon).", "r²SCAN+rVV10+SOC single point with band energies, 2 runs (10 atoms, 3×3×3 k-mesh): 4 s (with a search for the band edges over many further k-points) and 11 s (bands at 10 k-points) on 16 vCPUs.", "Together these used 19 vCPU-minutes."]}}